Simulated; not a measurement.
{"formula": "KTeI3", "space_group": "P1", "property": "relaxed structure and formation energy", "method": {"name": "r²SCAN+rVV10", "program": "dft"}, "notes": ["A learned potential took the relaxation's first steps, and DFT finished it. No distortion of lower symmetry was looked for, except any that an order of spins or orbitals brings, so the crystal may be unstable against one.", "The values with spin–orbit coupling rest on a further run, with no atom moved. All the others leave it out.", "The hull is built from a list of measured and predicted phases of these elements, in the same method. Most of those were relaxed by a learned potential and then loosely by DFT, which in a few left the potential's cell as it was.", "A label such as K1 counts that element's sites, in the structure's order.", "The formation energy is relative to bcc K, trigonal Te and solid I₂.", "Our list of phases has no other structure of this formula, so none was compared.", "The gap of a halide in r²SCAN+rVV10 is typically 25 to 35% too narrow, by our tests.", "With spin–orbit coupling a gap in r²SCAN+rVV10 is usually too narrow, so it needn't be nearer the real one than the gap without."], "caution": "Some of these results are doubtful; see the notes after them.", "structure": {"cell": {"a": 8.588, "b": 8.071, "c": 7.833, "alpha": 93.87, "beta": 115.5, "gamma": 112.87}, "sites": [["K", "1a", 0, 0, 0], ["K", "1a", -0.102, 0.4502, 0.3783], ["Te", "1a", 0.4031, 0.2739, 0.7255], ["Te", "1a", 0.6889, 0.2009, 0.665], ["I", "1a", 0.2556, 0.8957, 0.4384], ["I", "1a", 0.0347, 0.5489, 0.8861], ["I", "1a", 0.319, 0.434, 0.3885], ["I", "1a", 0.4503, 1.0759, 1.0361], ["I", "1a", 0.6104, 0.6263, 1.0173], ["I", "1a", 0.8584, 1.0002, 0.5079]], "relaxed_in": "r²SCAN+rVV10", "before_relaxation": {"source": "a calculated one from the Alexandria database", "space_group": "P1", "cell": {"a": 8.727, "b": 8.791, "c": 9.318, "alpha": 94.27, "beta": 114.54, "gamma": 117.1}, "sites": [["K", "1a", 0, 0, 0], ["K", "1a", 0.054, 0.4854, 0.5739], ["Te", "1a", 0.3219, 0.145, 0.6518], ["Te", "1a", 0.7524, 0.2593, 0.7736], ["I", "1a", 0.053, 0.8207, 0.366], ["I", "1a", 0.1967, 0.4504, 0.9803], ["I", "1a", 0.3045, 0.3576, 0.4178], ["I", "1a", 0.3057, 0.9217, 0.8798], ["I", "1a", 0.67, 0.4987, 0.9542], ["I", "1a", 0.718, 0.9859, 0.5494]]}}, "values": {"formation_energy_eV_per_atom": -0.699, "energy_above_hull_meV_per_atom": 73, "cohesive_energy_eV_per_atom": 2.26, "band_gap_eV": 1.72, "gap_is_direct": false, "least_direct_gap_eV": 1.78, "density_g_per_cm3": 4.2, "volume_Å3_per_atom": 43.32, "magnetic_order": "none", "formation_energy_with_spin_orbit_eV_per_atom": -0.689, "band_gap_with_spin_orbit_eV": 1.46, "least_direct_gap_with_spin_orbit_eV": 1.52, "dimensions_of_bonding": 3, "is_polar": true, "nearest_neighbours_Å": {"Te–I": 2.85, "K–I": 3.48}, "neighbours": {"K1 and K2": "6 I at 3.48 to 3.84 Å and 1 Te at 3.69 to 3.82 Å [more I from 4.50 Å]", "Te1": "4 I at 2.86 to 3.10 Å and 1 Te at 2.95 Å", "Te2": "3 I (1 at 2.85, 1 at 3.06 and 1 at 3.11 Å), 1 Te at 2.95 Å and 2 K at 3.69 and 3.82 Å", "I1": "2 Te at 3.10 and 3.11 Å (57° apart) and 2 K at 3.54 and 3.56 Å", "I2, I3, I4, I5 and I6": "1 Te at 2.85 to 3.06 Å and 2 K at 3.48 to 3.84 Å"}, "lowest_mixture_of_other_formulas": [{"formula": "K2TeI6", "space_group": "P2_1/c", "share_of_atoms": 0.9, "formation_energy_eV_per_atom": -0.857, "structure_is_from": "the Materials Project"}, {"formula": "Te", "share_of_atoms": 0.1}], "energy_above_that_mixture_meV_per_atom": 73}, "notes_on_the_results": {"notes": ["The crystal's relaxation moved far from the starting structure.", "Through its 4 I, Te1 shares a corner with 1 Te (Te–I–Te 57°). Through its 3 I, Te2 shares a corner with 1 Te (Te–I–Te 57°). That count leaves out K.", "No moments survive from a start with parallel spins.", "The band gap is indirect, from the zone-boundary point k = (0.5, 0, 0) to a point near k = (0.28, −0.08, 0.25). At their nearest, the two edges' k-points lie 0.24 Å⁻¹ apart. The least direct gap lies at a point near k = (0.35, −0.01, 0.09). Here k is in the reciprocal axes of the conventional cell."], "on_the_method": {"known_error": "On compounds with a large volume per atom in our tests, it missed measured formation enthalpies by 0.06 eV per atom and volumes by 1.7% on average. Its competing phases and elements may have used any of our builds. Put on one zero, their energies agreed within 0.13 meV per atom in nine of ten, but about one magnetic run in fifty ended in another state."}}, "run_times": {"relaxation_and_ground_state": ["The learned potential PET-MAD, first guess at the structure, which DFT may not use (10 atoms): 18 s on 4 vCPUs (AMD EPYC).", "r²SCAN+rVV10 single point (10 atoms, 3×3×3 k-mesh, spin-polarised): 26 s on 16 vCPUs (Intel Xeon).", "r²SCAN+rVV10 single point (10 atoms, 3×3×3 k-mesh): 20 s on 4 vCPUs (Intel Xeon).", "r²SCAN+rVV10 relaxation, 3 runs (10 atoms): from 14 s (3×3×3 k-mesh, 2 steps) to 80 s (3×3×3 k-mesh, 22 steps) on 16 vCPUs (Intel Xeon), summing to 2.1 min.", "r²SCAN+rVV10 single point with band energies, 3 runs (10 atoms, 3×3×3 k-mesh): from 7 s (bands at 45 k-points) to 47 s (bands at 125 k-points) on 16 vCPUs, summing to 64 s.", "r²SCAN+rVV10+SOC single point with band energies, 2 runs (10 atoms, 3×3×3 k-mesh): 15 s (bands at 13 k-points) and 40 s (with a search for the band edges over many further k-points) on 16 vCPUs.", "Together these used 76 vCPU-minutes."]}}